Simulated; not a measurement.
{"step": "CH3C(C)OH* → CH2C(C)OH* + H*", "face": "Rh(211)", "about": "Part of a network of reactions for the thermal atomic layer deposition of Rh on itself. The slab was cut from the crystal at rev-vdW-DF2's lattice (a = 3.811 Å), and is 8.4 Å thick, with its lowest 50% of atoms held. It has (111) terraces three atoms wide, between (100) steps. In rev-vdW-DF2's tests of this slab with Cl, CO and an adatom, a finer k-mesh than the energies' moved an energy of adsorption by up to 0.02 eV (1.3%), a wider cell (where the site was the same) by 0.006 eV (0.4%), and more held layers by 0.03 eV (1.7%), where the percentages are of those energies' mean size. The clean slab has no moment in rev-vdW-DF2, but r²SCAN+rVV10 has a magnetic state that is 2 meV an atom lower, which isn't used.", "method": "Plane-wave PAW DFT in our DFT code. rev-vdW-DF2 made the structures and vibrations, from starts that learned potentials proposed, and r²SCAN+rVV10, optB88-vdW and RPBE are single points on those structures. optB88-vdW is close kin to rev-vdW-DF2, so their agreement shows little, and RPBE has no dispersion, so it binds large fragments too weakly. A star marks what is adsorbed. Each fragment is alone in its cell on a clean face, where a film that grows is crowded and rough. Energies are electronic, with no zero-point energy unless they say so. The slab is Rh72, with its lowest 36 atoms held, in a cell of 1.07 nm² by 25 Å, with a dipole correction. Its k-mesh is 2×2 shifted for structures and 3×3 for energies, which are extrapolated from a Gaussian smearing of 0.2 eV. Each energy had a search for lower electronic states. rev-vdW-DF2's also tested for a magnet, and the other methods have spin only where it found one. Wavenumbers are with the slab held still, so by the reduced mass the stretch of a bond to one of its atoms is too low, by up to about half where that atom is much the lighter. Reactants and products are each at their lowest found, and apart, from runs that aren't among those timed here. Atoms count as bonded within 1.22 times the sum of their covalent radii plus 0.1 Å, and hollows of different stacking aren't told apart.", "search": "The learned potential PET-MAD began 18 scans and 40 guesses with the bonds half made, and refined the lowest, which it also tried at 24 other places. Another learned potential climbed from 32 copies of the lowest tops. DFT tried 4 of the lowest paths, and a lower one may exist. Moves between sites and conformers are taken to be faster than the step. One calculator jumped between all these structures, which is the likely cause of any warning on its trajectory's energy.", "known_errors": ["Against 15 barriers of small molecules on Ru, Rh, Ir and NiAl, derived from measurements (three are those of functionals that match molecular beams, one of them RPBE), the mean absolute error was 0.41 eV (46% of the mean size) in rev-vdW-DF2, 0.50 (55%) in r²SCAN+rVV10, 0.35 (39%) in optB88-vdW and 0.16 (18%) in RPBE. On average rev-vdW-DF2 put the 7 from the gas 0.56 eV (77%) too low, the 5 splittings on the surface 0.29 eV (31%) too low and the 3 recombinations 0.28 eV (22%) too high. In rev-vdW-DF2, 29 differences between them of over 0.2 eV (0.87 on average) were 58% off, and 86% had the right sign. So rev-vdW-DF2 missed our pass mark (0.2 eV and 25%, with differences under 50% off and 85% right in sign). RPBE met it. Trends between faces are barely tested. No measured case had a halogen, a precursor or a large ligand, or was on Mo or a silicide.", "A random 162 steps were searched again on PET-MAD alone, about three times as hard and from another seed. In rev-vdW-DF2 its top was over 0.1 eV lower (about 14% of a typical barrier) in 24, and that much higher in 11. Only 10 of the lower ones were converged saddles that lead to the products, and those were at most 0.5 eV lower.", "As a test of the program alone, VASP made r²SCAN+rVV10 single points on the same structures for 1099 steps of smaller fragments without spin. Its barriers differed from our DFT code's by a mean 0.004 eV (0.6% of their mean size), and by at most 0.03."], "outcome": "The top is a saddle that was converged on DFT's forces, with a negative curvature along its mode. DFT relaxations from its two sides gave the structures before and after it. Those could stop at 0.05 eV/Å, so either may be a shelf and no true minimum.", "top_above_the_reactants_eV": {"rev-vdW-DF2": 0.36, "r²SCAN+rVV10": 0.29, "optB88-vdW": 0.42, "RPBE": 0.58, "range": "0.29 eV, 70% of their mean size (0.13 eV without RPBE)"}, "reaction_energy_eV": {"rev-vdW-DF2": -0.32, "r²SCAN+rVV10": -0.39, "optB88-vdW": -0.32, "RPBE": -0.13, "range": "0.26 eV, 90% of their mean size (0.07 eV without RPBE)", "signs": "agree"}, "rates": {"about": "By transition-state theory, at kT/h over the highest in free energy of the top and the two sides, with no tunnelling, diffusion or count of equivalent paths. Where two fragments meet, a constant is per site, and is to be multiplied by both coverages. The adsorbate's atoms vibrate harmonically on a rigid slab, with imaginary modes and those under 50 cm⁻¹ raised to that, which understates the entropy of what is loosely bound.", "°C": [200, 300, 400], "forward": {"rev-vdW-DF2_zero_point_change_to_the_top_eV": -0.12, "rev-vdW-DF2_prefactor_over_the_top_at_300_°C_per_s": "1.4e+12", "log10_rate_constant_per_s": {"rev-vdW-DF2": [9.6, 10.1, 10.4], "r²SCAN+rVV10": [10.3, 10.7, 10.9], "optB88-vdW": [8.9, 9.5, 9.9], "RPBE": [7.3, 8.2, 8.8], "range": [3.0, 2.5, 2.1], "range_without_RPBE": [1.4, 1.2, 1.0]}}, "backward": {"rev-vdW-DF2_zero_point_change_to_the_top_eV": -0.01, "rev-vdW-DF2_prefactor_over_the_top_at_300_°C_per_s": "7.6e+12", "log10_rate_constant_per_s": {"rev-vdW-DF2": [5.8, 7.0, 8.0], "r²SCAN+rVV10": [5.7, 7.0, 7.9], "optB88-vdW": [5.0, 6.5, 7.4], "RPBE": [5.4, 6.8, 7.7], "range": [0.8, 0.5, 0.6], "range_without_RPBE": [0.8, 0.5, 0.6]}}}, "in_rev-vdW-DF2": {"apart": {"CH3C(C)OH*": "C to 4 Rh; C to 1 Rh", "CH2C(C)OH*": "C to 3 Rh; C to 1 Rh", "H*": "H to 2 Rh"}, "along_the_path": {"before": {"eV_against_the_top_on_the_structures_mesh": -0.35, "parting_C3–H4_Å": 1.1, "bonded": "C to 3 Rh; C to 1 Rh; O to 1 Rh"}, "top": {"eV_against_the_top_on_the_structures_mesh": 0.0, "parting_C3–H4_Å": 1.45, "bonded": "C to 3 Rh; C to 1 Rh (×2); H to 1 Rh"}, "after": {"eV_against_the_top_on_the_structures_mesh": -0.53, "parting_C3–H4_Å": 2.85, "bonded": "C to 3 Rh; C to 1 Rh (×2); H to 3 Rh"}}, "at_the_top": {"bonds_to_the_slab_Å": {"C1–Rh(s)": [1.99, 2.0, 2.02], "C2–Rh(s)": [2.19], "C3–Rh(s)": [2.23], "H4–Rh(s)": [1.72]}, "own_bonds_Å": {"C1–C2": 1.45, "C2–C3": 1.46, "C3–H5": 1.1, "C3–H6": 1.09, "C2–O7": 1.41, "O7–H8": 0.99}, "bader_charge_e": -0.32, "bader_charges_e": {"C1": -0.33, "C2": 0.4, "C3": -0.06, "H4": -0.02, "H5": 0.08, "H6": 0.08, "O7": -1.04, "H8": 0.57}, "work_function_eV": {"clean": 5.15, "with_it": 4.72}, "d_band_centre_of_the_bonded_atoms_when_clean_eV": -1.8, "largest_move_of_a_slab_atom_Å": 0.2, "wavenumbers_cm-1": "795i 79 130 218 249 364 375 439 470 503 570 620 831 910 1028 1110 1135 1204 1344 1395 1581 2994 3083 3422", "structure_Å": "C1 0.00 0.00 0.07; C2 -0.39 -0.78 1.23; C3 0.46 -1.76 1.90; H4 0.57 -3.10 1.34; H5 1.53 -1.59 1.78; H6 0.14 -2.01 2.91; O7 -1.50 -0.33 1.96; H8 -1.73 0.56 1.61; Rh(s) -1.33 0.67 -1.29; Rh(s) 0.82 -1.05 -1.41; Rh(s) 1.13 1.51 -0.58; Rh(s) -0.60 -2.68 0.15"}}, "run_times": ["a search for a fragment's poses with the learned potential PET-MAD (80 atoms): 783 s on 16 vCPUs (Intel Xeon).", "a search for a step's saddles with the learned potential PET-MAD (80 atoms): 488 s on 16 vCPUs (Intel Xeon).", "rev-vdW-DF2 search for a saddle and its ends in our DFT code, with the learned potential PET-MAD choosing the steps, 2 runs (80 atoms): 769 to 964 s each on 16 vCPUs (AMD EPYC, Intel Xeon).", "rev-vdW-DF2 relaxation of a slab in our DFT code (72 atoms): 34 s on 16 vCPUs (AMD EPYC).", "rev-vdW-DF2 single point on a slab in our DFT code, with a search for lower electronic states, 3 runs (72 to 80 atoms): 25 to 363 s each on 16 vCPUs (AMD EPYC).", "r²SCAN+rVV10 single point on a slab in our DFT code, with a search for lower electronic states, 2 runs (72 to 80 atoms): 122 to 173 s each on 16 vCPUs (AMD EPYC).", "optB88-vdW single point on a slab in our DFT code, with a search for lower electronic states, 2 runs (72 to 80 atoms): 38 to 48 s each on 16 vCPUs (AMD EPYC).", "RPBE single point on a slab in our DFT code, with a search for lower electronic states, 2 runs (72 to 80 atoms): 29 to 69 s each on 16 vCPUs (AMD EPYC).", "searches for saddles and their ends with a learned potential, and not DFT (80 atoms): 23 s on one shared H100.", "rev-vdW-DF2 force constants of an adsorbate by finite differences in our DFT code, 2 runs (80 atoms): 395 to 649 s each on 16 vCPUs (AMD EPYC)."]}